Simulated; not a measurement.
{"material": "TaSn₂ on 3C-SiC(110)", "family": "contacts to silicon carbide", "design": {"semiconductor": "3C-SiC", "face": "(110)", "contact": "TaSn2"}, "name": "TaSn₂ on 3C-SiC(110)", "semiconductor": "3C-SiC", "semiconductor_face": "(110)", "contact": "TaSn2", "contact_structure": "relaxed from COD 1527604", "contact_space_group": "Fddd", "spin": "none, so any magnetic order is left out", "terminating_element": null, "segregated_element": null, "method": "Periodic cells of alternating semiconductor and contact, each with two interfaces and its own orientation of the contact, which takes the strain. The learned potential PET-MAD chose each cell's endings and arrangement. Our DFT code then relaxed all but the semiconductor's middle in r²SCAN (PAW, 480 eV). A barrier joins r²SCAN's Fermi level to the bulk's HSE06 band edges through the electrostatic potential in that middle, with spin–orbit coupling in the valence edge. It and the interface energy are means of the cell's two interfaces. The interface energy is against the bulk semiconductor and the strained contact, whose strain energy is the learned potential's, at the chemical potentials given, which are in the middle of any range that is left free, and against the pure element for any added atoms. That with no reservoir has each cell at the potentials that favour it least, of those that the two crystals allow. A relaxation has settled once its forces are under 0.12 eV/Å and the next step promises under 0.03 eV, or once they are under 0.35 eV/Å and two steps have gained under 0.03 eV.", "check_against_measurements": {"summary": "This method failed its comparison with measurements on such contacts. Against 8 published barriers of cleanly laid or reacted contacts on bare 6H-SiC, it was 0.39 eV off (root mean square), and 0.18 eV too high on average. Seven more, on oxygen-covered 3C-SiC, were 0.71 eV too low. Over all 15, the difference between two contacts was 0.51 eV off, which is worse than the 0.41 eV of predicting none, and had the right sign in only 12 of 23 pairs that differ by 0.2 eV or more. Most compounds, and interface energies, are unchecked. The calculated gaps are 0.11 to 0.14 eV under the measured ones in Hara's thesis (Kyoto University). So these values are this method's, and aren't known to be a real contact's.", "properties": {}}, "notes": ["with one cell, the barrier is that of the arrangement found, and another search could give a different one", "every interface is clean and at 0 K; the search lets the outer 3 to 4 Å of each crystal mix, which for a reactive metal can take up most or all of the contact, as that may be only 11 Å thick", "the search is short and can miss the lowest arrangement, and the barriers have no image lowering or band bending", "the k-mesh is shifted to leave out the zone's centre, so states at a band's very edge aren't sampled; a negative barrier means that the Fermi level lies in the band, and its size is rough", "VASP supplied the band edges' small steps from the k-mesh to the true extrema, and the spin–orbit shift"], "electron_barrier_eV": 0.42, "hole_barrier_eV": 1.8, "hse06_band_gap_eV": 2.22, "interface_energy_J_per_m2": 2.44, "interface_energy_with_no_reservoir_J_per_m2": 2.46, "values_are": "means over the cells", "cells_without_a_result": 0, "barrier_standard_error_eV": 0.27, "barrier_standard_error_is": "from the 0.27 eV by which such a contact's cells usually scatter", "chemical_potentials_against_the_elements_eV": {"Si": -0.36, "C": -0.36, "Ta": -0.11, "Sn": -0.06}, "cells": [{"contact_face": "(111)", "contact_strains_percent": [1.8, -6.6], "area_angstrom2": 53.6, "formula": "C56Si56Sn23Ta13", "electron_barrier_eV": 0.42, "hole_barrier_eV": 1.8, "interface_energy_J_per_m2": 2.44, "rough_electron_barriers_at_the_semiconductors_upper_and_lower_faces_from_the_field_in_its_middle_eV": [0.47, 0.37], "k_mesh": [6, 4, 1], "largest_force_eV_per_angstrom": 0.079, "relaxation_settled": true, "thickest_mixed_layer_angstrom": 0.0, "contact_atoms": 36, "contact_atoms_over_3.6_angstrom_from_the_semiconductors": 24, "structure_from_the_learned_potential": {"lattice_angstrom": [[-3.079, 4.354, 0.0], [-9.236, -4.354, 0.0], [-0.429, -0.692, 36.322]], "species": ["Sn", "Sn", "Ta", "Ta", "Sn", "Sn", "Ta", "Ta", "Sn", "Sn", "C", "Si", "C", "Si", "Si", "C", "C", "Si", "C", "Si", "Si", "C", "C", "Si", "Si", "C", "C", "Si", "C", "Si", "C", "Si", "C", "Si", "Si", "C", "Si", "C", "Si", "C", "Si", "C", "Si", "C", "Si", "C", "Si", "C", "Si", "C", "Si", "C", "Si", "C", "Si", "C", "Si", "C", "Si", "C", "Si", "C", "Si", "C", "Si", "C", "Si", "C", "Si", "C", "Si", "C", "Si", "C", "Si", "C", "Si", "C", "Si", "C", "Si", "C", "Si", "C", "Si", "C", "Si", "C", "Si", "C", "Si", "C", "Si", "C", "Si", "C", "Si", "C", "Si", "Si", "C", "C", "C", "Si", "Si", "C", "C", "C", "Si", "Si", "Si", "C", "C", "Si", "Si", "Si", "C", "Si", "C", "C", "Si", "C", "Ta", "Sn", "Ta", "Ta", "Sn", "Sn", "Ta", "Sn", "Sn", "Sn", "Sn", "Sn", "Sn", "Ta", "Sn", "Ta", "Ta", "Sn", "Ta", "Sn", "Sn", "Sn", "Sn", "Sn", "Sn", "Ta"], "cartesian_positions_angstrom": [[-10.114, -0.167, -14.416], [-5.393, 1.334, -14.272], [-2.554, 1.66, -14.098], [-0.84, -0.387, -14.08], [-6.906, -1.473, -12.691], [-3.433, -0.767, -12.533], [-7.991, 0.999, -12.272], [-10.893, 0.19, -11.859], [-10.0, -2.476, -11.892], [-3.85, 2.506, -11.615], [-7.712, 1.162, -10.139], [-6.16, 0.124, -10.148], [-4.57, 1.132, -10.021], [-9.215, 0.03, -9.97], [-3.06, 0.033, -9.981], [-7.73, -3.333, -9.918], [-1.535, 1.05, -9.902], [-0.046, -0.002, -9.751], [-6.162, -1.05, -8.602], [-4.631, -2.154, -8.566], [-7.685, -2.176, -8.489], [-3.084, -1.106, -8.492], [-9.217, -1.109, -8.472], [-4.627, 2.161, -8.442], [-10.767, -2.188, -8.432], [-3.082, 3.204, -8.337], [-7.705, 1.108, -6.991], [-6.169, 0.006, -6.978], [-7.685, -3.256, -6.928], [-9.229, 0.006, -6.934], [-4.626, 1.066, -6.928], [-3.078, -0.011, -6.926], [-1.532, 1.076, -6.899], [-9.228, -4.354, -6.865], [-10.772, -2.177, -5.374], [-3.078, -1.098, -5.393], [-7.693, -2.172, -5.388], [-3.077, 3.255, -5.358], [-7.7, 2.176, -5.41], [-9.233, -1.083, -5.394], [-4.62, 2.167, -5.383], [-6.161, -1.081, -5.421], [-9.236, 0.0, -3.848], [-1.539, 1.088, -3.848], [-6.157, 0.0, -3.848], [-7.696, -3.265, -3.848], [-3.079, 0.0, -3.848], [-7.696, 1.088, -3.848], [-3.079, 4.354, -3.848], [-4.618, 1.088, -3.848], [-7.696, 2.177, -2.309], [-9.236, -1.088, -2.309], [-4.618, 2.177, -2.309], [-6.157, -1.088, -2.309], [-10.775, -2.177, -2.309], [-3.079, -1.088, -2.309], [-7.696, -2.177, -2.309], [-3.079, 3.265, -2.309], [-3.079, 0.0, -0.77], [-7.696, 1.088, -0.77], [-12.314, 0.0, -0.77], [-4.618, 1.088, -0.77], [-9.236, 0.0, -0.77], [-1.539, 1.088, -0.77], [-6.157, 0.0, -0.77], [-7.696, -3.265, -0.77], [-10.775, -2.177, 0.77], [-3.079, -1.088, 0.77], [-7.696, -2.177, 0.77], [-3.079, 3.265, 0.77], [-7.696, 2.177, 0.77], [-9.236, -1.088, 0.77], [-4.618, 2.177, 0.77], [-6.157, -1.088, 0.77], [-9.236, 0.0, 2.309], [-1.539, 1.088, 2.309], [-6.157, 0.0, 2.309], [-7.696, -3.265, 2.309], [-3.079, 0.0, 2.309], [-7.696, 1.088, 2.309], [-3.079, 4.354, 2.309], [-4.618, 1.088, 2.309], [-7.696, 2.177, 3.848], [-9.236, -1.088, 3.848], [-4.618, 2.177, 3.848], [-6.157, -1.088, 3.848], [-10.775, -2.177, 3.848], [-3.079, -1.088, 3.848], [-7.696, -2.177, 3.848], [-3.079, 3.265, 3.848], [-3.074, -0.003, 5.42], [-7.69, 1.084, 5.368], [-12.318, -0.008, 5.39], [-4.617, 1.089, 5.407], [-9.245, 0.007, 5.376], [-1.539, 1.083, 5.401], [-6.151, -0.003, 5.389], [-7.706, -3.265, 5.37], [-4.591, -2.182, 6.894], [-7.718, -2.153, 6.883], [-6.143, -1.112, 6.92], [-9.261, -1.073, 6.915], [-3.082, 3.248, 6.932], [-1.544, 2.165, 6.948], [-4.619, 2.162, 6.967], [-3.066, -1.078, 7.0], [-7.653, 1.024, 8.361], [-7.744, -3.22, 8.405], [-9.265, 0.066, 8.43], [-3.085, 4.329, 8.465], [-6.128, -0.063, 8.492], [-4.624, 1.064, 8.532], [-1.529, 1.085, 8.534], [-3.079, -0.013, 8.619], [-7.652, 2.091, 9.853], [-7.781, -2.008, 9.862], [-3.08, 3.197, 9.999], [-10.676, -2.082, 10.041], [-9.246, -0.85, 10.029], [-6.074, -1.176, 10.05], [-4.652, 2.138, 10.114], [-3.146, -1.126, 10.196], [-9.35, 1.126, 11.528], [-9.15, -3.89, 11.519], [-4.941, -0.32, 11.919], [-6.433, 1.879, 12.208], [-7.786, -0.868, 12.616], [-3.48, 2.069, 12.936], [-10.496, -0.476, 13.709], [-5.668, -2.415, 14.174], [-9.731, -3.151, 14.306], [-2.866, -0.625, 14.491], [-5.817, 0.644, 14.947], [-8.357, -0.862, 15.915], [-2.793, 2.714, 15.982], [-10.617, 0.812, 16.153], [-5.241, -2.143, 17.252], [-3.828, 0.388, 17.226], [-5.449, 2.512, 17.32], [-0.933, 0.715, 17.55], [-7.855, -2.199, 18.552], [-6.424, 0.27, 18.739], [-10.113, -0.532, 18.752], [-3.483, 2.229, 19.556], [-3.297, -0.858, 19.968], [-5.745, -2.54, 20.69], [-9.478, -3.3, 20.686], [-7.938, -0.824, 20.967]]}, "structure_relaxed_in_r2scan": {"lattice_angstrom": [[-3.079, 4.354, 0.0], [-9.236, -4.354, 0.0], [-0.438, -0.617, 36.452]], "species": ["Sn", "Sn", "Ta", "Ta", "Sn", "Sn", "Ta", "Ta", "Sn", "Sn", "C", "Si", "C", "Si", "Si", "C", "C", "Si", "C", "Si", "Si", "C", "C", "Si", "Si", "C", "C", "Si", "C", "Si", "C", "Si", "C", "Si", "Si", "C", "Si", "C", "Si", "C", "Si", "C", "Si", "C", "Si", "C", "Si", "C", "Si", "C", "Si", "C", "Si", "C", "Si", "C", "Si", "C", "Si", "C", "Si", "C", "Si", "C", "Si", "C", "Si", "C", "Si", "C", "Si", "C", "Si", "C", "Si", "C", "Si", "C", "Si", "C", "Si", "C", "Si", "C", "Si", "C", "Si", "C", "Si", "C", "Si", "C", "Si", "C", "Si", "C", "Si", "C", "Si", "Si", "C", "C", "C", "Si", "Si", "C", "C", "C", "Si", "Si", "Si", "C", "C", "Si", "Si", "Si", "C", "Si", "C", "C", "Si", "C", "Ta", "Sn", "Ta", "Ta", "Sn", "Sn", "Ta", "Sn", "Sn", "Sn", "Sn", "Sn", "Sn", "Ta", "Sn", "Ta", "Ta", "Sn", "Ta", "Sn", "Sn", "Sn", "Sn", "Sn", "Sn", "Ta"], "cartesian_positions_angstrom": [[-10.136, -0.192, -14.432], [-5.416, 1.302, -14.373], [-2.588, 1.673, -14.168], [-0.889, -0.381, -14.171], [-6.861, -1.428, -12.779], [-3.412, -0.743, -12.576], [-8.089, 0.952, -12.157], [-10.809, 0.22, -11.855], [-10.039, -2.526, -11.969], [-3.846, 2.517, -11.67], [-7.723, 1.163, -10.069], [-6.169, 0.144, -10.128], [-4.577, 1.142, -10.022], [-9.225, 0.071, -9.903], [-3.066, 0.034, -10.014], [-7.754, -3.346, -9.903], [-1.531, 1.05, -9.928], [-0.058, -0.016, -9.785], [-6.168, -1.048, -8.582], [-4.634, -2.141, -8.533], [-7.687, -2.181, -8.482], [-3.081, -1.095, -8.493], [-9.22, -1.113, -8.461], [-4.627, 2.167, -8.446], [-10.768, -2.191, -8.448], [-3.079, 3.208, -8.351], [-7.707, 1.109, -6.971], [-6.172, 0.009, -6.974], [-7.683, -3.261, -6.922], [-9.229, 0.002, -6.927], [-4.629, 1.073, -6.927], [-3.078, -0.001, -6.937], [-1.53, 1.078, -6.908], [-9.226, -4.356, -6.877], [-10.771, -2.179, -5.38], [-3.08, -1.091, -5.396], [-7.693, -2.175, -5.387], [-3.075, 3.256, -5.362], [-7.701, 2.179, -5.406], [-9.233, -1.087, -5.388], [-4.62, 2.172, -5.387], [-6.163, -1.081, -5.413], [-9.236, 0.0, -3.848], [-1.539, 1.088, -3.848], [-6.157, 0.0, -3.848], [-7.696, -3.265, -3.848], [-3.079, 0.0, -3.848], [-7.696, 1.088, -3.848], [-3.079, 4.354, -3.848], [-4.618, 1.088, -3.848], [-7.696, 2.177, -2.309], [-9.236, -1.088, -2.309], [-4.618, 2.177, -2.309], [-6.157, -1.088, -2.309], [-10.775, -2.177, -2.309], [-3.079, -1.088, -2.309], [-7.696, -2.177, -2.309], [-3.079, 3.265, -2.309], [-3.079, 0.0, -0.77], [-7.696, 1.088, -0.77], [-12.314, 0.0, -0.77], [-4.618, 1.088, -0.77], [-9.236, 0.0, -0.77], [-1.539, 1.088, -0.77], [-6.157, 0.0, -0.77], [-7.696, -3.265, -0.77], [-10.775, -2.177, 0.77], [-3.079, -1.088, 0.77], [-7.696, -2.177, 0.77], [-3.079, 3.265, 0.77], [-7.696, 2.177, 0.77], [-9.236, -1.088, 0.77], [-4.618, 2.177, 0.77], [-6.157, -1.088, 0.77], [-9.236, 0.0, 2.309], [-1.539, 1.088, 2.309], [-6.157, 0.0, 2.309], [-7.696, -3.265, 2.309], [-3.079, 0.0, 2.309], [-7.696, 1.088, 2.309], [-3.079, 4.354, 2.309], [-4.618, 1.088, 2.309], [-7.696, 2.177, 3.848], [-9.236, -1.088, 3.848], [-4.618, 2.177, 3.848], [-6.157, -1.088, 3.848], [-10.775, -2.177, 3.848], [-3.079, -1.088, 3.848], [-7.696, -2.177, 3.848], [-3.079, 3.265, 3.848], [-3.072, -0.0, 5.416], [-7.69, 1.089, 5.372], [-12.317, -0.006, 5.39], [-4.617, 1.091, 5.407], [-9.244, 0.011, 5.375], [-1.537, 1.086, 5.398], [-6.152, -0.0, 5.389], [-7.705, -3.26, 5.374], [-4.591, -2.176, 6.897], [-7.724, -2.151, 6.889], [-6.148, -1.109, 6.926], [-9.26, -1.059, 6.913], [-3.079, 3.249, 6.932], [-1.538, 2.168, 6.946], [-4.62, 2.165, 6.967], [-3.065, -1.072, 6.994], [-7.653, 1.048, 8.376], [-7.749, -3.212, 8.42], [-9.259, 0.083, 8.428], [-3.085, 4.323, 8.47], [-6.14, -0.054, 8.493], [-4.63, 1.062, 8.527], [-1.521, 1.09, 8.526], [-3.072, 0.001, 8.606], [-7.658, 2.138, 9.851], [-7.799, -1.993, 9.877], [-3.068, 3.184, 10.014], [-10.653, -2.079, 10.038], [-9.24, -0.828, 10.014], [-6.087, -1.165, 10.081], [-4.644, 2.135, 10.101], [-3.133, -1.104, 10.191], [-9.32, 1.208, 11.56], [-9.136, -3.893, 11.537], [-4.968, -0.232, 12.022], [-6.447, 1.949, 12.175], [-7.766, -0.806, 12.645], [-3.502, 2.113, 13.007], [-10.479, -0.498, 13.705], [-5.703, -2.414, 14.216], [-9.688, -3.129, 14.349], [-2.833, -0.568, 14.513], [-5.864, 0.657, 14.962], [-8.334, -0.855, 15.928], [-2.825, 2.721, 16.01], [-10.629, 0.793, 16.191], [-5.279, -2.126, 17.317], [-3.894, 0.422, 17.3], [-5.483, 2.577, 17.338], [-0.971, 0.747, 17.568], [-7.883, -2.143, 18.601], [-6.44, 0.324, 18.799], [-10.172, -0.509, 18.793], [-3.476, 2.309, 19.586], [-3.328, -0.79, 20.022], [-5.824, -2.473, 20.698], [-9.467, -3.235, 20.776], [-8.004, -0.734, 21.005]]}}], "run_times": ["structure search with the learned potential PET-MAD (148 atoms): 458 s on 16 vCPUs (Intel Xeon).", "r²SCAN relaxation in our DFT code (148 atoms): 462 s on 16 vCPUs (Intel Xeon).", "r²SCAN single point in our DFT code (148 atoms): 529 s on 16 vCPUs (AMD EPYC)."]}